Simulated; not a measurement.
{"series": "Adatoms on W(110) with Ir in a quarter of its top layer", "what_changes": "the adatom", "about": "These values are gathered from the members' own records, and the series may have further members that aren't given here. A pair of members is compared in the methods that have both. The methods disagree on it if two put it in opposite orders, each by more than any stated margin, and it's otherwise too close to tell if one is within that margin. Signs are counted likewise. A percentage is null where the mean size is within the margin. Agreement between methods doesn't show that they're right.", "quantities": [{"quantity": "barrier for hopping, in the easiest direction, in eV", "methods_and_checks": ["Plane-wave PAW in the DFT code. Sites and paths were searched on a learned potential that was corrected to each member's first method, and were converged in every semilocal one, while any hybrid's values are single points. A barrier for hopping is the highest saddle on the lowest route that was found from the adatom's lowest site to a copy of it, less that site's energy. On flat faces, mostly of metals, r²SCAN+rVV10's barriers have a median error of 26% against 87 measurements, which misses our mark of 20%. No strained, capped, alloyed or partly covered metal was among them."], "members": [{"member": "Cu", "r²SCAN+rVV10": 0.421, "PBEsol": 0.408, "RPBE": 0.292}, {"member": "Mo", "r²SCAN+rVV10": 1.275, "PBEsol": 1.29, "RPBE": 1.169}, {"member": "Ru", "r²SCAN+rVV10": 0.972, "PBEsol": 1.017, "RPBE": 0.974}, {"member": "W", "r²SCAN+rVV10": 1.587, "PBEsol": 1.576, "RPBE": 1.455}], "agreement": {"margin": 0.02, "all methods": {"on_each_member's_sign": {"agree": 4, "disagree": 0}, "on_each_pair's_order": {"agree": 6, "disagree": 0}}, "PBEsol against r²SCAN+rVV10": {"on_each_member's_sign": {"agree": 4, "disagree": 0}, "on_each_pair's_order": {"agree": 6, "disagree": 0}, "mean_difference": 0.009, "mean_absolute_difference_as_percent_of_the_mean_size": 2.0, "mean_absolute_difference_in_changes_between_members_as_percent_of_their_mean_size": 5.3}, "RPBE against r²SCAN+rVV10": {"on_each_member's_sign": {"agree": 4, "disagree": 0}, "on_each_pair's_order": {"agree": 6, "disagree": 0}, "mean_difference": -0.0912, "mean_absolute_difference_as_percent_of_the_mean_size": 8.7, "mean_absolute_difference_in_changes_between_members_as_percent_of_their_mean_size": 11.2}}}, {"quantity": "adsorption energy, in eV", "methods_and_checks": ["Plane-wave PAW in the DFT code. Sites and paths were searched on a learned potential that was corrected to each member's first method, and were converged in every semilocal one, while any hybrid's values are single points. An adsorption energy is from the clean slab and the free atom, and is negative where the atom binds. Against 26 measured adsorption energies of metal atoms, nearly all on metals, r²SCAN+rVV10's median error is 26% (0.53 eV; always guessing the measured median gives 15%), and it binds too strongly in 21. That misses our mark of 10%."], "members": [{"member": "Cu", "r²SCAN+rVV10": -3.912, "PBEsol": -3.865, "RPBE": -3.022}, {"member": "Mo", "r²SCAN+rVV10": -5.299, "PBEsol": -6.352, "RPBE": -5.077}, {"member": "Ru", "r²SCAN+rVV10": -6.479, "PBEsol": -7.4, "RPBE": -5.984}, {"member": "W", "r²SCAN+rVV10": -7.064, "PBEsol": -7.867, "RPBE": -6.557}], "agreement": {"margin": 0.02, "all methods": {"on_each_member's_sign": {"agree": 4, "disagree": 0}, "on_each_pair's_order": {"agree": 6, "disagree": 0}}, "PBEsol against r²SCAN+rVV10": {"on_each_member's_sign": {"agree": 4, "disagree": 0}, "on_each_pair's_order": {"agree": 6, "disagree": 0}, "mean_difference": -0.683, "mean_absolute_difference_as_percent_of_the_mean_size": 12.4, "mean_absolute_difference_in_changes_between_members_as_percent_of_their_mean_size": 32.1}, "RPBE against r²SCAN+rVV10": {"on_each_member's_sign": {"agree": 4, "disagree": 0}, "on_each_pair's_order": {"agree": 6, "disagree": 0}, "mean_difference": 0.529, "mean_absolute_difference_as_percent_of_the_mean_size": 9.3, "mean_absolute_difference_in_changes_between_members_as_percent_of_their_mean_size": 19.0}}}]}